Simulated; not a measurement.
{"formula": "V2WCr", "space_group": "F-43m", "property": "plasma frequency and Fermi velocity", "method": {"name": "r²SCAN", "program": "The DFT code and BoltzTraP2 26.3.1", "known_error": "In our tests on 28 metals, its plasma frequencies missed the measured ones by 13% in the median and were mostly too high, most of all in the magnets Fe and FeSn, at 1.7 and 2.6 times the measured."}, "notes": ["BoltzTraP2 interpolated the bands from 145 irreducible k-points. The sums over the Fermi surface are at 300 K, without spin–orbit coupling. The plasma frequency is Drude's, unscreened. All electrons are taken to have one mean free path λ, which isn't calculated. Correlations that make electrons heavier are left out.", "The remaining notes are on the crystal's structure and ground state.", "r²SCAN puts the magnetic metals Cr, Fe and Co too low in energy beside many of their compounds, so one that has been made can seem unstable, most of all where that element is among its competing phases."], "values": {"plasma_frequency_eV": 7.11, "rms_fermi_velocity_1e5_m_per_s": 5.03, "resistivity_times_mean_free_path_1e-16_ohm_m2": 5.67}, "structure": {"cell": {"a": 5.979}, "sites": [["V", "4a", 0, 0, 0], ["V", "4c", 0.25, 0.25, 0.25], ["W", "4b", 0.5, 0.5, 0.5], ["Cr", "4d", 0.75, 0.75, 0.75]], "relaxed_in": "r²SCAN", "starting_structure": "a calculated one from the Open Quantum Materials Database"}, "ground_state": {"method": "r²SCAN", "program": "dft", "energy_above_hull_meV_per_atom": 58, "magnetic_order": "none"}, "notes_on_the_results": {"notes": ["On their own k-mesh, these sums have 1.02 states per eV and atom at the Fermi level."]}, "run_times": {"this_property": ["r²SCAN single point with band energies, 3 runs (4 atoms, 9×9×9 k-mesh): from 8 s (bands at 56 k-points) to 19 s (bands at 320 k-points) on 4 vCPUs (Intel Xeon), summing to 38 s.", "BoltzTraP2, band interpolation and Boltzmann transport, 2 runs (4 atoms, 5 bands): 14 s (56 irreducible k-points) and 14 s (145 irreducible k-points) on 4 vCPUs (Intel Xeon).", "Together these used 4.4 vCPU-minutes."]}}